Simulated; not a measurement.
{"formula": "SrMgAu4Al2", "space_group": "R-3m", "property": "relaxed structure and formation energy", "method": {"name": "r²SCAN", "program": "our DFT code", "known_error": "On alloys and other crystals with few anions or none in our tests, it missed measured formation enthalpies by 0.05 eV per atom and volumes by 1.5% on average. Its competing phases and elements may have used any of our builds. Put on one zero, their energies agreed within 0.13 meV per atom in nine of ten, but about one magnetic run in fifty ended in another state."}, "notes": ["A learned potential took the relaxation's first steps, and DFT finished it. No distortion of lower symmetry was looked for, except any that an order of spins or orbitals brings, so the crystal may be unstable against one.", "The values with spin–orbit coupling rest on a further run, with no atom moved. All the others leave it out. In our tests on six compounds, our DFT code and VASP differed by 0.01 eV per atom on average in the coupling's effect on the formation energy.", "The hull is built from a list of measured and predicted phases of these elements, in the same method. Most of those were relaxed by a learned potential and then loosely by DFT, which in a few left the potential's cell as it was.", "In our tests the cohesive energies of 22 transition metals missed by 0.4 eV per atom on average, and a compound carries its elements' errors in proportion.", "The states at the Fermi level are averaged over about 0.1 eV.", "A label such as Au1 counts that element's sites, in the structure's order.", "The formation energy is relative to fcc Sr (ferromagnetic in r²SCAN, unlike the real metal; the moments lower that metal by about 8 meV per Sr atom), hcp Mg, fcc Au and fcc Al.", "Our list of phases has no other structure of this formula, so none was compared."], "values": {"formation_energy_eV_per_atom": -0.571, "energy_above_hull_meV_per_atom": 106, "cohesive_energy_eV_per_atom": 3.62, "band_gap_eV": 0.0, "states_at_fermi_level_per_eV_per_atom": 0.31, "unenhanced_sommerfeld_coefficient_mJ_per_K2_per_mol_of_atoms": 0.73, "density_g_per_cm3": 9.85, "volume_Å3_per_atom": 20.09, "magnetic_order": "none", "formation_energy_with_spin_orbit_eV_per_atom": -0.583, "band_gap_with_spin_orbit_eV": 0.0, "states_at_fermi_level_with_spin_orbit_per_eV_per_atom": 0.32, "dimensions_of_bonding": 3, "is_polar": false, "nearest_neighbours_Å": {"Au–Al": 2.67, "Mg–Au": 2.69, "Sr–Au": 3.25}, "neighbours": {"Sr": "6 Au at 3.25 Å and 6 Al at 3.73 Å", "Mg": "8 Au (2 at 2.69 and 6 at 2.73 Å) [cube]", "Au1": "3 Mg at 2.73 Å, 4 Al (3 at 2.78 and 1 at 2.89 Å) and 6 Au (3 at 3.12 and 3 at 3.16 Å)", "Au2": "3 Al at 2.67 Å, 1 Mg at 2.69 Å, 3 Au at 3.12 Å and 3 Sr at 3.25 Å", "Al": "7 Au (3 at 2.67, 3 at 2.78 and 1 at 2.89 Å), 3 Mg at 3.24 Å and 3 Sr at 3.73 Å"}, "lowest_mixture_of_other_formulas": [{"formula": "SrAu3Al2", "space_group": "Pnma", "share_of_atoms": 0.75, "formation_energy_eV_per_atom": -0.698, "structure_is_from": "the Materials Project"}, {"formula": "MgAu", "space_group": "Pm-3m", "share_of_atoms": 0.25, "formation_energy_eV_per_atom": -0.61, "structure_is_from": "the Materials Project"}], "energy_above_that_mixture_meV_per_atom": 106}, "structure": {"cell": {"a": 4.453, "c": 28.079}, "sites": [["Sr", "3a", 0, 0, 0], ["Mg", "3b", 0, 0, 0.5], ["Au", "6c", 0, 0, 0.134], ["Au", "6c", 0, 0, 0.4044], ["Al", "6c", 0, 0, 0.237]], "relaxed_in": "r²SCAN", "before_relaxation": {"source": "a calculated one from the Alexandria database", "space_group": "R-3m", "cell": {"a": 4.516, "c": 27.951}, "sites": [["Sr", "3a", 0, 0, 0], ["Mg", "3b", 0, 0, 0.5], ["Au", "6c", 0, 0, 0.1312], ["Au", "6c", 0, 0, 0.4034], ["Al", "6c", 0, 0, 0.2374]]}}, "notes_on_the_results": {"notes": ["No lower state came from starting with parallel spins."]}, "run_times": {"relaxation_and_ground_state": ["The learned potential PET-MAD, first guess at the structure, which DFT may not use (8 atoms): 11 s on 4 vCPUs (AMD EPYC).", "Our DFT code, r²SCAN single point, 5 runs (8 atoms): from 6 s (256 k-points, light settings) to 12 s (722 k-points) on 4 vCPUs, summing to 44 s.", "Our DFT code, r²SCAN relaxation (8 atoms, 338 k-points, 7 steps): 7 s on 16 vCPUs (AMD EPYC).", "Our DFT code, r²SCAN single point with band energies (8 atoms, 338 k-points, bands at 156 k-points): 10 s on 16 vCPUs (AMD EPYC).", "Our DFT code, r²SCAN single point with density of states (8 atoms, 121 k-points, 968-point k-mesh for the density of states): 16 s on 4 vCPUs (Intel Xeon).", "Our DFT code, r²SCAN+SOC single point with density of states (8 atoms, 121 k-points, 968-point k-mesh for the density of states): 12 s on 16 vCPUs (AMD EPYC).", "Together these used 12 vCPU-minutes."]}}